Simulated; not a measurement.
{"formula": "Ba(BF4)(PF6)", "space_group": "P-62m", "property": "Seebeck coefficient against doping and temperature", "of": {"carriers": "electrons"}, "method": {"name": "Boltzmann equation at a constant relaxation time, on HSE06's bands with spin–orbit coupling, as our own script fitted them to its levels and r²SCAN's", "program": "The DFT code and BoltzTraP2 26.3.1", "known_error": "In our only tests with gaps over 1 eV in r²SCAN, on three oxides and TiCoSb, whose gaps reach 2.2 eV, it fell short of all 14 measured coefficients, typically by a third. Our checks add no k-points between the lines that a note describes, so a value can occasionally be off by several times what they show, above all where many bands cross near an edge, as in a supercell."}, "notes": ["Each mass is that of one parabolic band with as many electrons and the same conductivity or Seebeck coefficient.", "The values without an axis are for grains of all orientations side by side.", "While one sign of carrier conducts, the coefficient depends on how the relaxation time changes with energy, and not on its length. The second set of values has scattering in proportion to the density of states, which in doped crystals missed measurements by more, nearly always falling short, and sometimes had the wrong sign.", "The highest power factor is sought among the dopings of 10¹⁷ to 10²¹ per cm³ that give the coefficient the carriers' own sign, and leave the Fermi level within 0.5 eV of the gap.", "Doping only moves the Fermi level in the static crystal's bands, which is crude at 10²¹ per cm³. Phonon drag and polarons are left out, and whether the crystal can be so doped or so heated isn't calculated.", "The remaining notes are on the crystal's structure and ground state.", "The gap of a halide in r²SCAN is typically 25 to 35% too narrow, by our tests."], "caution": "Some of these results are doubtful; see the notes after them.", "values": {"net_doping_per_cm3": [1e+18, 1e+19, 1e+20, 1e+21], "seebeck_coefficient_microvolt_per_K": {"300 K": [-433, -240, -84, null], "600 K": [-523, -327, -146, null], "900 K": [-575, -377, -188, -34]}, "seebeck_coefficient_with_scattering_by_density_of_states_microvolt_per_K": {"300 K": [-389, -199, -56, null], "600 K": [-476, -280, -107, null], "900 K": [-526, -329, -144, -1]}, "seebeck_coefficient_by_axis_microvolt_per_K": {"a": {"300 K": [-433, -240, -84, null], "600 K": [-523, -326, -146, null], "900 K": [-573, -375, -186, -19]}, "c": {"300 K": [-434, -241, -84, null], "600 K": [-525, -328, -148, null], "900 K": [-579, -381, -193, -52]}}, "conductivity_over_relaxation_time_1e18_per_ohm_m_s": {"300 K": [0.044, 0.44, 4.3, null], "600 K": [0.043, 0.43, 4.2, null], "900 K": [0.041, 0.41, 4.0, 28]}, "conductivity_over_relaxation_time_by_axis_1e18_per_ohm_m_s": {"a": {"300 K": [0.042, 0.42, 4.1, null], "600 K": [0.041, 0.41, 4.0, null], "900 K": [0.039, 0.39, 3.8, 24]}, "c": {"300 K": [0.048, 0.48, 4.7, null], "600 K": [0.047, 0.47, 4.6, null], "900 K": [0.046, 0.45, 4.5, 37]}}, "fermi_level_above_the_conduction_band_bottom_eV": {"300 K": [-0.07, 0.0, 0.12, null], "600 K": [-0.19, -0.06, 0.1, null], "900 K": [-0.33, -0.15, 0.07, 0.49]}, "conductivity_mass_in_electron_masses": {"300 K": [0.64, 0.64, 0.66, null], "600 K": [0.66, 0.66, 0.68, null], "900 K": [0.68, 0.68, 0.7, 0.99]}, "seebeck_mass_in_electron_masses": {"300 K": [0.63, 0.63, 0.63, null], "600 K": [0.63, 0.63, 0.63, null], "900 K": [0.63, 0.63, 0.62, 0.37]}, "highest_power_factor_over_relaxation_time_1e10_W_per_m_K2_s": {"300 K": 3.3, "600 K": 9.0, "900 K": 15}, "doping_at_that_power_factor_per_cm3": {"300 K": 4e+19, "600 K": 1e+20, "900 K": 2e+20}, "seebeck_coefficient_at_that_power_factor_microvolt_per_K": {"300 K": -135, "600 K": -136, "900 K": -152}, "gap_of_these_bands_eV": 10.01}, "structure": {"cell": {"a": 10.407, "c": 6.171}, "sites": [["Ba", "1a", 0, 0, 0], ["Ba", "2d", "1/3", "2/3", 0.5], ["B", "3g", 0.2486, 0, 0.5], ["P", "3f", 0.5623, 0, 0], ["F", "3f", 0.4098, 0, 0], ["F", "3f", 0.7174, 0, 0], ["F", "6i", 0.1717, 0, 0.3148], ["F", "6k", 0.1264, 0.39, 0.5], ["F", "12l", 0.1276, 0.6276, 0.1861]], "relaxed_in": "r²SCAN", "starting_structure": "a calculated one from the Materials Project"}, "ground_state": {"method": "r²SCAN", "program": "dft", "energy_above_hull_meV_per_atom": 0, "magnetic_order": "none"}, "notes_on_the_results": {"notes": ["The bands are r²SCAN's, corrected by a fit to HSE06's own levels at 32 k-points. Near the edges the fit misses a point that is left out of it by about 2 meV, on average.", "The bands have a gap of 10.01 eV, against a gap of 8.58 eV in r²SCAN with spin–orbit coupling.", "Within 0.3 eV of their bottom, the conduction bands have minima at Γ (one valley).", "The sums count the calculated bands' states within 1.2 eV of the band edges, with BoltzTraP2's limit on the Fermi function's argument (fd._FD_XMAX) set to 60. For the second set, our script finds the mean squared velocity at each energy in bins of 0.005 meV, on up to eight randomly shifted k-meshes.", "BoltzTraP2 interpolated the bands from 100 k-points that symmetry leaves distinct, and misses further points near the edges by about 1 meV. The crystal's lattice planes lie up to 9.0 Å apart, so each k-point near a band edge was put on a line of 16 across the zone, at right angles to those planes. As a check, the sums were repeated with lines of half as many, with other random shifts. That changes the given tables of Seebeck coefficients and conductivities by 3% or less, with a coefficient's size taken as at least 86 μV/K and at most 500.", "A null Seebeck coefficient at one doping is where the Fermi level would lie over 0.5 eV beyond the gap, which wasn't calculated."]}, "run_times": {"this_property": ["r²SCAN+SOC single point with band energies, 3 runs (39 atoms, 36 k-points): from 38 s (bands at 4 k-points) to 2.1 min (bands at 40 k-points) on 16 vCPUs (AMD EPYC), summing to 3.6 min.", "Gaussian-process model of a hybrid's correction to the bands, 3 runs: 1 s each on 4 vCPUs (Intel Xeon), summing to 3 s.", "HSE06+SOC single point with band energies, 5 runs (39 atoms, 12 k-points, light settings): from 18 min (bands at 5 k-points) to 26 min (bands at 6 k-points) on 8 vCPUs, summing to 1.7 h.", "r²SCAN+SOC single point with band energies, 2 runs (39 atoms, 36 k-points, bands at 37 k-points): 4.2 to 4.4 min each on 16 vCPUs (Intel Xeon).", "BoltzTraP2, band interpolation and Boltzmann transport, 2 runs (39 atoms, 66 bands): 88 s (100 irreducible k-points) and 94 s (50 irreducible k-points) on 4 vCPUs (Intel Xeon).", "BoltzTraP2, band interpolation and search for valleys (39 atoms, 66 bands, 32 irreducible k-points): 4 s on 4 vCPUs (Intel Xeon).", "Together these used 17 vCPU-hours."]}}